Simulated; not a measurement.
{"formula": "CrMn2CuN", "space_group": "P-4m2", "property": "Bader charges", "method": {"name": "r²SCAN, with Bader's analysis of the density", "program": "our DFT code", "known_error": "In our tests on over 100 crystals, our DFT code's and VASP's mean charges of an element differed by 0.01 e in the median, and by about 0.3 e at most, in perchlorates, where our DFT code's match a calculation with all the electrons."}, "notes": ["A Bader charge is not an oxidation state: in a salt it's usually smaller, and in an alloy it also counts how the atoms share the space.", "Our own script averages the atoms' charges, and gives any maximum of the density on a bond between two like atoms of a non-metal or metalloid to those atoms.", "Electrons between the atoms, as in an electride, count as an atom's unless the density has a maximum there.", "The remaining notes are on the crystal's structure and ground state.", "r²SCAN can give a metal moments that are too large, or that the real one lacks, and can choose the wrong order.", "r²SCAN's large moments on Mn made several metals' volumes over 5% too large in our tests."], "caution": "The crystal's structure or ground state is in some doubt; see the notes after the results.", "values": {"mean_charges_e": {"Cr": 0.83, "Mn": 0.77, "Cu": -0.69, "N": -1.69}, "mean_basin_volumes_Å3": {"Cr": 11.5, "Mn": 11.6, "Cu": 16.5, "N": 9.5}}, "structure": {"cell": {"a": 3.926, "c": 3.932}, "sites": [["Cr", "1a", 0, 0, 0], ["Mn", "2g", 0, 0.5, 0.4617], ["Cu", "1b", 0.5, 0.5, 0], ["N", "1d", 0, 0, 0.5]], "relaxed_in": "r²SCAN", "starting_structure": "a calculated one from the Alexandria database"}, "ground_state": {"method": "r²SCAN", "program": "our DFT code", "energy_above_hull_meV_per_atom": 99, "magnetic_order": "antiferromagnetic", "kind_of_order_is_decided_in_this_method": false}, "notes_on_the_results": {"notes": ["The remaining notes are on the crystal's structure and ground state.", "The crystal's relaxation began in space group P4/mmm with 5 atoms in the primitive cell, and didn't keep that symmetry.", "The magnetic order is undecided, since the runs disagree on how the lowest states rank."]}, "run_times": {"this_property": ["Our DFT code, r²SCAN single point with Bader charges (10 atoms, 810 k-points, spin-polarised): 31 s on 16 vCPUs (AMD EPYC)."]}}